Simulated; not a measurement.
{"formula": "VO(S2O7)(SO4)", "space_group": "P-1", "property": "phonon spectrum", "method": {"name": "harmonic phonons by finite displacements in r²SCAN+rVV10", "program": "The DFT code for the forces and phonopy 4.13 for the interpolation, with our own scripts for the force constants and sums", "known_error": "In our tests of r²SCAN on magnetic insulators, mostly with a U, the highest optical frequency at Γ, without any longitudinal shift, was typically 1% from the measured one and at worst 35% (17 crystals), and the entropy, which lacks the spins' part, up to 22% too low (4)."}, "notes": ["The force constants are from frozen waves at 8 distinct wavevectors, on a superlattice that is at least 10 Å across. The softest waves were calculated again with more k-points. One further wave was calculated apart, and the interpolation doesn't use it.", "The band gap in r²SCAN+rVV10 is too small for Born charges, so the LO–TO splitting is left out near Γ, and the top of each band of modes may be too low. So may the highest frequency, and any gap between the bands may be too wide or not be real.", "The sums over the modes are given whether or not the crystal survives to each temperature, and leave out anharmonicity, thermal expansion and the spins' part.", "An instability between the calculated wavevectors could be missed, as could a weak one to a uniform strain.", "The Debye temperature is that of a Debye spectrum with the same mean frequency, and can lie far from the usual one, which rests on the sound waves.", "A negative frequency is an imaginary one.", "Wavevectors q are in the reciprocal axes of the conventional cell.", "The remaining notes are on the crystal's structure and ground state.", "By the formula's charges, its anions' p bands have holes, which r²SCAN+rVV10 tends to spread too far. A real crystal would probably trap those, on single anions or between two, and so have a wider gap.", "r²SCAN+rVV10 can choose the wrong magnetic order, or give one to a crystal that really has none."], "caution": "Some of these results are doubtful; see the notes after them.", "values": {"has_imaginary_modes": null, "highest_frequency_cm-1": 1317, "optical_frequencies_at_gamma_cm-1": [32, 61, 72, 75, 88, 92, 101, 103, 104, 105, 110, 120, 123, 124, 126, 134, 145, 154, 159, 174, 178, 190, 191, 200, 212, 214, 228, 231, 233, 275, 276, 284, 284, 305, 306, 317, 326, 331, 337, 351, 354, 362, 365, 365, 381, 394, 395, 433, 441, 450, 451, 463, 473, 474, 490, 491, 504, 538, 552, 576, 582, 612, 616, 631, 638, 640, 641, 683, 684, 713, 715, 817, 820, 896, 918, 1020, 1020, 1077, 1080, 1107, 1108, 1112, 1112, 1116, 1118, 1154, 1167, 1226, 1229, 1280, 1295, 1295, 1311], "frequencies_at_zone_boundary_cm-1": {"q = (0, 0, 1/2)": [21, 35, 42, 50, 72, 76, 86, 86, 91, 93, 94, 100, 103, 107, 111, 114, 120, 129, 129, 147, 156, 167, 172, 175, 187, 190, 206, 213, 216, 221, 228, 233, 275, 276, 283, 286, 304, 307, 316, 326, 338, 340, 344, 352, 363, 364, 368, 381, 393, 394, 436, 439, 451, 451, 464, 473, 474, 491, 491, 504, 536, 551, 576, 582, 613, 616, 633, 635, 639, 641, 684, 684, 713, 715, 817, 820, 892, 920, 1018, 1023, 1076, 1080, 1107, 1108, 1112, 1112, 1116, 1118, 1153, 1166, 1226, 1229, 1278, 1294, 1298, 1311], "q = (0, 1/2, 0)": [21, 32, 38, 45, 52, 67, 68, 82, 85, 91, 99, 99, 105, 115, 118, 121, 129, 135, 139, 148, 154, 160, 175, 178, 191, 192, 201, 212, 219, 225, 229, 233, 274, 276, 283, 287, 297, 312, 317, 326, 333, 336, 349, 355, 361, 364, 370, 378, 392, 396, 436, 440, 451, 452, 464, 473, 474, 489, 493, 502, 542, 544, 575, 584, 614, 615, 634, 639, 640, 641, 683, 685, 713, 714, 814, 824, 896, 918, 1020, 1021, 1074, 1082, 1107, 1108, 1111, 1111, 1120, 1120, 1157, 1172, 1228, 1229, 1277, 1294, 1294, 1317], "q = (0, 1/2, 1/2)": [40, 43, 50, 58, 71, 71, 76, 81, 87, 87, 94, 95, 97, 103, 115, 120, 124, 131, 142, 144, 155, 166, 173, 175, 189, 192, 206, 213, 219, 222, 224, 234, 270, 276, 285, 288, 302, 310, 316, 327, 339, 340, 347, 351, 361, 364, 371, 379, 391, 400, 433, 442, 451, 451, 464, 473, 474, 492, 492, 503, 539, 546, 575, 584, 614, 615, 635, 638, 640, 641, 683, 684, 713, 714, 813, 825, 894, 920, 1020, 1021, 1073, 1085, 1107, 1108, 1110, 1111, 1120, 1120, 1158, 1169, 1228, 1229, 1276, 1294, 1296, 1317], "q = (1/2, 0, 1/2)": [50, 71, 74, 79, 80, 85, 90, 94, 103, 106, 114, 117, 117, 123, 130, 135, 138, 139, 150, 153, 159, 167, 186, 188, 194, 195, 198, 200, 222, 223, 248, 253, 265, 265, 300, 303, 307, 310, 315, 317, 332, 338, 340, 346, 360, 364, 370, 380, 399, 406, 413, 415, 442, 443, 460, 460, 498, 498, 508, 509, 538, 538, 575, 575, 617, 617, 629, 629, 640, 642, 684, 684, 795, 807, 817, 822, 866, 866, 1018, 1018, 1065, 1065, 1112, 1113, 1115, 1116, 1130, 1134, 1181, 1186, 1228, 1228, 1276, 1291, 1292, 1296], "q = (1/2, 0, 0)": [53, 63, 77, 80, 81, 89, 95, 96, 99, 108, 109, 116, 118, 123, 127, 132, 134, 140, 147, 151, 166, 167, 185, 190, 195, 197, 198, 199, 224, 224, 247, 252, 261, 264, 301, 302, 310, 313, 317, 319, 331, 335, 336, 348, 361, 362, 373, 382, 400, 404, 410, 415, 443, 443, 458, 461, 498, 499, 507, 509, 534, 541, 575, 575, 616, 618, 629, 629, 640, 642, 684, 685, 793, 812, 817, 819, 866, 867, 1017, 1018, 1065, 1065, 1112, 1113, 1115, 1116, 1131, 1134, 1181, 1186, 1228, 1229, 1276, 1291, 1293, 1296], "q = (1/2, 1/2, 1/2)": [55, 68, 74, 83, 83, 87, 95, 96, 100, 102, 107, 109, 119, 123, 127, 128, 140, 144, 151, 153, 161, 165, 187, 190, 194, 195, 196, 203, 222, 224, 245, 251, 265, 266, 298, 303, 306, 313, 317, 318, 334, 335, 339, 350, 360, 361, 375, 375, 401, 404, 410, 417, 442, 445, 452, 467, 497, 498, 507, 510, 533, 543, 574, 576, 615, 620, 631, 632, 640, 643, 684, 685, 794, 804, 818, 818, 865, 868, 1017, 1019, 1065, 1065, 1108, 1109, 1120, 1122, 1133, 1136, 1181, 1181, 1226, 1229, 1275, 1292, 1294, 1296], "q = (1/2, 1/2, 0)": [58, 63, 71, 82, 89, 92, 92, 97, 99, 102, 103, 110, 119, 123, 129, 130, 130, 142, 151, 151, 165, 167, 189, 192, 192, 193, 201, 205, 223, 225, 248, 252, 260, 261, 302, 303, 310, 312, 316, 322, 330, 331, 339, 346, 360, 363, 375, 380, 400, 402, 413, 415, 442, 443, 448, 474, 496, 498, 506, 510, 537, 538, 574, 576, 616, 620, 629, 632, 640, 644, 684, 684, 793, 805, 818, 820, 866, 867, 1017, 1019, 1064, 1065, 1109, 1109, 1120, 1122, 1133, 1136, 1181, 1181, 1226, 1229, 1275, 1291, 1294, 1297]}, "dispersion_cm-1": {"(ζ, 0, 0)": {"ζ = 0": [0, 0, 0, 32, 61, 72, 75, 88, 92, 101, 103, 104, 105, 110, 120, 123, 124, "…", 1229, 1280, 1295, 1295, 1311], "ζ = 1/4*": [-10, 31, 50, 64, 72, 79, 88, 93, 98, 102, 105, 106, 113, 120, 121, "…", 1229, 1278, 1291, 1294, 1304], "ζ = 1/2": [53, 63, 77, 80, 81, 89, 95, 96, 99, 108, 109, 116, 118, 123, 127, "…", 1229, 1276, 1291, 1293, 1296]}, "(0, ζ, 0)": {"ζ = 0": [0, 0, 0, 32, 61, 72, 75, 88, 92, 101, 103, 104, 105, 110, 120, 123, 124, "…", 1229, 1280, 1295, 1295, 1311], "ζ = 1/4*": [13, 19, 30, 37, 58, 67, 71, 86, 90, 96, 100, 102, 105, 109, 119, "…", 1229, 1278, 1293, 1295, 1314], "ζ = 1/2": [21, 32, 38, 45, 52, 67, 68, 82, 85, 91, 99, 99, 105, 115, 118, "…", 1228, 1229, 1277, 1294, 1294, 1317]}, "(0, 0, ζ)": {"ζ = 0": [0, 0, 0, 32, 61, 72, 75, 88, 92, 101, 103, 104, 105, 110, 120, 123, 124, "…", 1229, 1280, 1295, 1295, 1311], "ζ = 1/4*": [13, 26, 33, 39, 66, 69, 84, 87, 93, 95, 99, 103, 104, 109, 114, "…", 1229, 1279, 1295, 1296, 1311], "ζ = 1/2": [21, 35, 42, 50, 72, 76, 86, 86, 91, 93, 94, 100, 103, 107, 111, "…", 1229, 1278, 1294, 1298, 1311]}}, "density_of_states": {"bin_width_cm-1": 100, "percent_of_modes": [10, 17, 9, 15, 10, 6, 8, 2, 4, 0, 4, 8, 5, 1]}, "mean_frequency_cm-1": 502, "mean_frequency_by_element_cm-1": {"V": 347, "S": 593, "O": 492}, "debye_temperature_of_the_mean_frequency_K": 963, "widest_gap_cm-1": 97, "branch_groups": [{"branches": 32, "range_cm-1": [0, 253], "kinetic_energy_percent": {"O": 75, "S": 16}}, {"branches": 16, "range_cm-1": [260, 382], "kinetic_energy_percent": {"O": 77, "V": 12, "S": 11}}, {"branches": 12, "range_cm-1": [391, 510], "kinetic_energy_percent": {"O": 82, "S": 16}}, {"branches": 2, "range_cm-1": [530, 552], "kinetic_energy_percent": {"O": 69, "S": 27}}, {"branches": 2, "range_cm-1": [570, 584], "kinetic_energy_percent": {"O": 73, "S": 26}}, {"branches": 6, "range_cm-1": [609, 658], "kinetic_energy_percent": {"O": 65, "S": 28}}, {"branches": 2, "range_cm-1": [683, 687], "kinetic_energy_percent": {"O": 85, "S": 13}}, {"branches": 4, "range_cm-1": [713, 826], "kinetic_energy_percent": {"O": 72, "S": 27}}, {"branches": 2, "range_cm-1": [865, 920], "kinetic_energy_percent": {"O": 82, "S": 17}}, {"branches": 2, "range_cm-1": [1017, 1023], "kinetic_energy_percent": {"O": 80, "S": 20}}, {"branches": 2, "range_cm-1": [1064, 1085], "kinetic_energy_percent": {"O": 83, "S": 17}}, {"branches": 8, "range_cm-1": [1106, 1186], "kinetic_energy_percent": {"O": 74, "S": 20}}, {"branches": 2, "range_cm-1": [1226, 1229], "kinetic_energy_percent": {"O": 64, "S": 36}}, {"branches": 1, "range_cm-1": [1275, 1280], "kinetic_energy_percent": {"O": 58, "S": 42}}, {"branches": 3, "range_cm-1": [1288, 1317], "kinetic_energy_percent": {"O": 59, "S": 41}}], "zero_point_energy_meV_per_atom": 93.4, "vibrational_free_energy_meV_per_atom": {"50 K": 93, "100 K": 91, "200 K": 82, "298 K": 67, "600 K": -12, "1000 K": -166}, "vibrational_entropy_J_per_K_mol_atoms": {"50 K": 1.9, "100 K": 5.4, "200 K": 12.2, "298 K": 17.9, "600 K": 31.1, "1000 K": 42.6}, "isochoric_heat_capacity_J_per_K_mol_atoms": {"50 K": 3.2, "100 K": 7.1, "200 K": 12.6, "298 K": 16.1, "600 K": 21.3, "1000 K": 23.4}, "isochoric_specific_heat_at_298_K_J_per_g_K": 0.76, "mean_on_site_force_constant_N_per_m": {"V": 609, "S": 993, "O": 356}, "rms_displacement_along_one_axis_at_298_K_Å": null, "rms_displacement_along_one_axis_at_0_K_Å": null, "rms_displacement_by_axis_at_298_K_Å": null}, "structure": {"cell": {"a": 5.075, "b": 8.559, "c": 9.418, "alpha": 83.07, "beta": 82.68, "gamma": 87.74}, "sites": [["V", "2i", 0.2384, 0.2739, 0.194], ["S", "2i", 0.1492, 0.2106, 0.7387], ["S", "2i", 0.2258, 0.6936, 0.0361], ["S", "2i", 0.305, 0.7132, 0.6111], ["O", "2i", 0.1091, 0.2058, 0.5924], ["O", "2i", -0.017, 0.244, 0.051], ["O", "2i", 0.0465, 0.6439, 0.6956], ["O", "2i", 0.1687, 0.7737, 0.1797], ["O", "2i", 0.2308, 0.5258, 0.0691], ["O", "2i", 0.2345, 0.1002, 0.2612], ["O", "2i", 0.2779, 0.3447, 0.7747], ["O", "2i", 0.2962, 0.8817, 0.5995], ["O", "2i", 0.2525, 0.0645, 0.8092], ["O", "2i", 0.362, 0.6386, 0.483], ["O", "2i", 0.4839, 0.7595, 0.9755], ["O", "2i", 0.4948, 0.3526, 0.2824]], "relaxed_in": "r²SCAN+rVV10", "starting_structure": "a calculated one from the Alexandria database"}, "ground_state": {"method": "r²SCAN+rVV10", "program": "dft", "energy_above_hull_meV_per_atom": 50, "magnetic_order": "ferromagnetic", "kind_of_order_is_decided_in_this_method": false}, "notes_on_the_results": {"notes": ["With so small a gap the electrons are smeared by 0.15 eV, as a metal's are, which can put some of them across it.", "No mode is imaginary at the wavevectors that were calculated. Between them the interpolation dips to 38i cm⁻¹ in a few modes, which is probably its own error. Calculated directly at q = (1/5, −2/5, 2/5), where it gave 38i, the lowest mode is 42 cm⁻¹. At its other dips, calculated directly, the lowest mode is 30 cm⁻¹ at q = (1/6, −1/6, 0). The interpolation dips at q = (1/6, 1/6, 1/3) too, where there is no direct result.", "The zone's boundary is listed only where a wave doubles the cell. The softest mode there has 56% of its kinetic energy on O, 27% on S and 17% on V, and moves the atoms mostly along b.", "The displacements are unsettled and may be far off, and the sums at 50 to 200 K are less sure than the rest, since they rest on the longest waves, which the interpolation makes too soft.", "A mode at Γ or on the zone's boundary is too soft, beside the calculation's noise, to be sure of its frequency or that it's real.", "The forces are those of its calculated ferromagnetic order at 0 K.", "The dispersion's lines are in the reciprocal axes of the conventional cell, and run from Γ up to the wave that doubles the primitive cell. A point with * is interpolated, which is least sure for the lowest branches, and can make a real mode imaginary. Here the interpolation may well make the lowest modes too soft. Without the LO–TO splitting, its longitudinal modes may be too low at ζ = 0, and any interpolated point is less sure. Only the lowest and the highest modes are listed, and … stands for the rest.", "The remaining notes are on the crystal's structure and ground state.", "The crystal's relaxation moved far from the starting structure.", "The magnetic order is undecided, since the lowest states are too close to rank with confidence.", "The gap depends on the order: in r²SCAN+rVV10 and on the same k-points, another state, with opposed spins and no net moment, has a gap that is 0.06 eV wider."]}, "run_times": {"this_property": ["r²SCAN+rVV10 single point, 724 runs (spin-polarised): from 34 s (32 atoms, 128 k-points) to 12 min (160 atoms, 3×3×3 k-mesh) on 16 vCPUs, summing to 39 h.", "phonopy, phonon spectrum and thermal properties from given force constants (32 atoms): 4 s on 4 vCPUs (AMD EPYC).", "phonopy, phonon density of states from given force constants (32 atoms): 3 s on 4 vCPUs (AMD EPYC).", "phonopy, phonon dispersion from given force constants (32 atoms): 2 s on 4 vCPUs (AMD EPYC).", "Together these used 624 vCPU-hours."]}}